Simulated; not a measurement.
{"formula": "NiPdAs", "space_group": "P-62m", "property": "vacancy", "of": {"defect": "As vacancy", "site": ["As", "2c", "1/3", "2/3", 0], "charge": 0}, "method": {"name": "r²SCAN supercell, relaxed in a fixed cell", "program": "dft", "known_error": "In 25 pure metals the vacancy's energy was 0.3 eV from the measured one on average and up to 1.1 eV off; no alloy or metallic compound was checked, and of magnetic compounds only two oxides, whose O vacancies were 0.3 and 0.9 eV too high."}, "notes": ["It is in a supercell of 54 atoms that repeats every 9.7 Å.", "In the compound the chemical potential of As is at most its element's, and wherever it is lower, the vacancy costs less by as much.", "An element's sites are numbered in the order in which the structure lists them.", "The remaining notes are on the crystal's structure and ground state.", "A real form can lie above another if it is made at high pressure or temperature. DFT can also misrank two forms, as r²SCAN puts rutile above anatase, and hcp Co above bcc."], "caution": "The crystal's structure or ground state is in some doubt; see the notes after the results.", "structure": {"cell": {"a": 6.176, "c": 3.753}, "sites": [["Ni", "3f", 0.2492, 0, 0], ["Pd", "3g", 0.5884, 0, 0.5], ["As", "1b", 0, 0, 0.5], ["As", "2c", "1/3", "2/3", 0]], "relaxed_in": "r²SCAN", "starting_structure": "a calculated one from the Materials Project"}, "values": {"formation_energy_with_its_atom_put_in_its_element_eV": 0.87, "the_same_with_no_atom_moved_eV": 1.28, "element_as": "black As (space group Cmce, not its usual form)", "change_of_net_moment_muB": 0.0}, "ground_state": {"method": "r²SCAN", "program": "dft", "energy_above_hull_meV_per_atom": 27, "magnetic_order": "none"}, "notes_on_the_results": {"notes": ["Of the sites that DFT relaxed, the cheapest is As2.", "Relaxing moves the nearest atoms: 3 Ni by 0.11 Å outwards; 6 Pd by 0.21 Å inwards.", "A learned potential (PET-OMat) gave DFT its first guesses, and found no other low minimum by pushing the atoms around this vacancy. Also relaxed: As1, 0.72 eV higher (its largest move is Pd's 0.28 Å). That comparison is only on the relaxation's coarser k-points.", "The remaining notes are on the crystal's structure and ground state.", "The crystal lies 27 meV per atom above another structure of this formula, one built by analogy with a form of NiPdTe, in space group Pnma."]}, "run_times": {"this_property": ["The learned potential PET-OMat, relaxations of a supercell with a vacancy (53 atoms, 2 defect positions): 52 s on 16 vCPUs (AMD EPYC).", "r²SCAN relaxation in a fixed cell, 3 runs (3×3×3 k-mesh): from 37 s (53 atoms, 4 steps) to 79 s (54 atoms, 4 steps) on 16 vCPUs (AMD EPYC), summing to 2.7 min.", "r²SCAN single point, 7 runs (53 atoms): from 22 s (3×3×3 k-mesh) to 2.2 min (6×6×6 k-mesh) on 16 vCPUs (AMD EPYC), summing to 7.2 min.", "r²SCAN single point, 2 runs (9 atoms): 12 s (162 k-points) and 53 s (1,296 k-points) on 4 vCPUs (AMD EPYC).", "Together these used 2.9 vCPU-hours.", "Its runs, timed or not, include those on the perfect crystal, but not any shared ones behind its element's energy."]}}